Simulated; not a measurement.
{"formula": "La2Mn3Cu9As7", "space_group": "P-6", "property": "magnetic ground state among collinear orders", "method": {"name": "r²SCAN", "program": "dft", "known_error": "On metals of V to Ni other than oxides and halides in our tests, it told rightly whether a magnet has a net moment or is an antiferromagnet in 82 of 96, made strong magnets' net moments 14% too large on average, and gave moments to 13 of 22 that have no magnetic order. Its competing phases and elements may have used one too. Put on one zero, their energies agreed within 0.13 meV per atom in nine of ten, but about one magnetic run in fifty ended in another state."}, "notes": ["The moments are spins alone, and a site's is that within a sphere whose radius is about 0.4 of its atom's shortest bond.", "A label such as Cu1 counts that element's sites, in the structure's order.", "Moments that are too large can reverse the polarisation's sign, as they do in iron.", "In our tests r²SCAN made most magnetic metals' net moments too large, a few by over half. A weak moment can be several times too large, and even a large one may not be real."], "caution": "Some of these results are doubtful; see the notes after them.", "structure": {"cell": {"a": 9.901, "c": 4.03}, "sites": [["La", "1a", 0, 0, 0], ["La", "1d", "1/3", "2/3", 0.5], ["Mn", "3j", 0.4479, 0.2138, 0], ["Cu", "3j", 0.0819, 0.6974, 0], ["Cu", "3k", 0.0276, 0.2783, 0.5], ["Cu", "3k", 0.508, 0.4574, 0.5], ["As", "1f", "2/3", "1/3", 0.5], ["As", "3j", 0.0806, 0.4441, 0], ["As", "3k", 0.2483, 0.2201, 0.5]], "relaxed_in": "r²SCAN", "starting_structure": "a measured one from the Crystallography Open Database"}, "values": {"magnetic_order": "ferrimagnetic", "kind_of_order_is_decided_in_this_method": false, "net_moment_μB_per_formula_unit": 4.87, "magnetisation_T": 0.17, "site_moments_μB": {"Mn": [4.12, -4.06], "Cu1": [0.03, -0.01], "Cu3": [0.04, 0.01]}, "spin_polarisation_at_fermi_level_percent": -21, "list_of_orders": [{"order": "the ground state's order (spins opposed in 2/3 of the Mn–Mn pairs at 3.32 Å, none at 4.04 Å and 2/3 at 6.60 Å)", "energy_meV_per_magnetic_atom": -98}, {"order": "spins opposed in 2/3 of the Mn–Mn pairs at 3.32 Å, none at 4.04 Å and none at 6.60 Å", "energy_meV_per_magnetic_atom": -98}, {"order": "spins opposed in none of the Mn–Mn pairs at 3.32 Å, all at 4.04 Å and 2/3 at 6.60 Å", "energy_meV_per_magnetic_atom": -80}, {"order": "spins opposed in none of the Mn–Mn pairs at 3.32 Å, all at 4.04 Å and none at 6.60 Å", "energy_meV_per_magnetic_atom": -75}, {"order": "parallel spins", "energy_meV_per_magnetic_atom": 0}]}, "ground_state": {"method": "r²SCAN", "program": "dft", "energy_above_hull_meV_per_atom": 24}, "notes_on_the_results": {"notes": ["By their coarse meshes of k-points, the list's energies can be several meV off.", "The polarisation is averaged over about 0.1 eV, and is negative since it favours the minority spin.", "The magnetic order is undecided, since the lowest states are too close to rank with confidence. One of them has opposed spins and no net moment, and the values are for another. Spins are opposed in 2/3 of the Mn–Mn pairs at 3.25 Å and in none at 4.03 Å.", "This is the lowest state found from eight collinear starts. The list's distances and energies, per Mn, are from rougher runs with fewer k-points, on the structure relaxed from parallel spins. With the two compared states relaxed and with the full k-points, this state lies 101 meV per Mn below parallel spins. The list leaves out further states, from −72 up.", "By our own fit to the orders' energies, the Mn–Mn pairs at 3.32 Å favour opposed spins, yet this order has 1/3 of them parallel. So a non-collinear order, which this search leaves out, is likely to be lower.", "In its magnetic order, a distortion shifts atoms by up to 0.03 Å, which is averaged out in the structure that is given."]}}